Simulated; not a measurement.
{"formula": "ZrZn2", "space_group": "Fd-3m", "property": "relaxed structure and ground state", "method": {"name": "r²SCAN+D4", "program": "dft", "in_general": "The crystal is relaxed with density functional theory in a plane-wave PAW code, using r²SCAN+D4, with spin. That is r²SCAN, a meta-GGA functional, with the D4 correction for dispersion forces. DFT starts from a learned potential's guess (PET-MAD or PET-OMat) where that lies near the starting structure, and from the starting structure too where the guess goes far. A few collinear magnetic orders are tried wherever a moment survives, and the relaxation keeps the starting symmetry unless such an order lowers it. All this is at 0 K, for perfectly ordered crystals, without zero-point energy, spin–orbit coupling or a Hubbard U. D4 adds an attraction between pairs of atoms, whose strength goes by their elements, their numbers of neighbours and their estimated charges, and a term for triples. For many elements the pairs' strength can change abruptly with the number of neighbours, which put steps of up to 40 meV per atom in the energies of their measured crystals as we scaled the cells. Such steps turned up with Be, Na, Mg, K, Ca, Cr, Mn, Fe, Co, Ni, Rb, Sr, Tc, Ru, Pd, In, Sn, Cs, Ba, Eu, Re, Os, Tl and Pb, though seldom with some of them. Smaller ones, of up to about 7 meV per atom, also turned up with some of the other elements, most often Mo and W."}, "structure": {"origin_choice": 2, "cell": {"a": 7.335}, "sites": [["Zr", "8a", 0.125, 0.125, 0.125], ["Zn", "16d", 0.5, 0.5, 0.5]], "relaxed_in": "r²SCAN+D4", "starting_structure": "a measured one from the Crystallography Open Database", "before_relaxation": {"space_group": "Fd-3m", "origin_choice": 2, "cell": {"a": 7.397}, "sites": [["Zr", "8a", 0.125, 0.125, 0.125], ["Zn", "16d", 0.5, 0.5, 0.5]]}}, "values": {"volume_Å3_per_atom": 16.44, "density_g_per_cm3": 7.47, "formation_energy_eV_per_atom": -0.371, "band_gap_eV": 0.0, "magnetic_order": "ferromagnetic", "net_spin_moment_μB_per_formula_unit": 1.1, "largest_atomic_spin_moment_μB": 0.7}, "measured": ["Measured at an unlisted temperature: a = 7.397 Å (Schreurs et al., Materials Research Bulletin 24, 1141, 1989; COD 1540924). The relaxed volume is 2.5% smaller."], "notes_on_the_results": {"notes": ["Relaxed ZrZn₂: space group Fd-3m, 6 atoms in the primitive cell, 16.44 Å³ per atom, 7.47 g/cm³", "Neighbours: Zr has 12 Zn at 3.04 Å and 4 Zr at 3.18 Å. Zn has 6 Zn at 2.59 Å and 6 Zr at 3.04 Å [icosahedron].", "Formation energy: −0.371 eV per atom, from ω-Zr (space group P6/mmm; r²SCAN+D4 puts this form 13 meV per atom lower than hcp Zr) and hcp Zn (space group P6_3/mmc).", "Magnetism: ferromagnetic, with a net moment of 1.10 μB per formula unit (μ₀M = 0.260 T). The moments within atomic spheres, whose radii are about 0.4 of each atom's shortest bond and so grow with it, are Zr 0.70 μB.", "This is the lowest state found from seven collinear starts. On the structure relaxed from parallel spins, rougher runs with fewer k-points give the states these energies in meV per Zr, by the share of Zr–Zr pairs that are opposed: parallel, 0; 1/4 at 3.18 Å and 7/12 at 6.08 Å (0.5 μB on Zr), +54; 1/4 at 3.18 Å and 3/4 at 6.08 Å, +57; half at 3.18 Å and half at 6.08 Å (0.4 μB on Zr), +82. With each relaxed and with the full k-points, the best other state lies 51 meV per Zr higher. The list leaves out further states, from +110 up.", "Band gap (r²SCAN+D4): none, so it is a metal. The density of states at the Fermi level, averaged over about 0.1 eV, is 0.44 per eV per atom. Its spin polarisation is 11%, in favour of the majority spin."]}, "run_times": {"this_calculation": ["r²SCAN+D4 single point, 8 runs: from 4 s (6 atoms, 7×7×7 k-mesh, light settings) to 11 s (12 atoms, 256 k-points, spin-polarised, light settings) on 4 vCPUs (AMD EPYC), summing to 54 s.", "r²SCAN+D4 single point, 3 runs (spin-polarised): from 11 s (12 atoms, 216 k-points, light settings) to 17 s (12 atoms, 500 k-points) on 16 vCPUs, summing to 39 s.", "r²SCAN+D4 relaxation (6 atoms, 7×7×7 k-mesh, spin-polarised, 4 steps): 7 s on 4 vCPUs (AMD EPYC).", "r²SCAN+D4 relaxation (12 atoms, 196 k-points, spin-polarised, 5 steps): 12 s on 16 vCPUs (Intel Xeon).", "r²SCAN+D4 single point (6 atoms, 7×7×7 k-mesh, spin-polarised, light settings): 13 s on 4 vCPUs (AMD EPYC).", "r²SCAN+D4 single point with band energies (6 atoms, 1,024 k-points, bands at 96 k-points, spin-polarised): 11 s on 4 vCPUs (AMD EPYC).", "Together these used 19 vCPU-minutes."]}}